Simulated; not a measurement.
{"material": "Pd₃Sn on ZnSe(001)", "family": "metallic compounds on III–V and II–VI semiconductors", "design": {"semiconductor": "ZnSe", "face": "(001)", "contact": "Pd3Sn"}, "name": "Pd₃Sn on ZnSe(001)", "semiconductor": "ZnSe", "semiconductor_face": "(001)", "contact": "Pd3Sn", "contact_structure": "relaxed from COD 9004160", "contact_space_group": "Pm-3m", "spin": "none, so any magnetic order is left out", "terminating_element": null, "segregated_element": null, "method": "Periodic cells of alternating semiconductor and contact, each with two interfaces and its own orientation of the contact, which takes the strain. The learned potential PET-MAD chose each cell's endings and arrangement. Our DFT code then relaxed all but the semiconductor's middle in r²SCAN (PAW, 480 eV). A barrier joins r²SCAN's Fermi level to the bulk's HSE06 band edges through the electrostatic potential in that middle, with spin–orbit coupling in the valence edge. It and the interface energy are means of the cell's two interfaces. The interface energy is against the bulk semiconductor and the strained contact, whose strain energy is the learned potential's, at the chemical potentials given, which are in the middle of any range that is left free, and against the pure element for any added atoms. That with no reservoir has each cell at the potentials that favour it least, of those that the two crystals allow. A relaxation has settled once its forces are under 0.12 eV/Å and the next step promises under 0.03 eV, or once they are under 0.35 eV/Å and two steps have gained under 0.03 eV.", "check_against_measurements": {"summary": "This method failed its comparison with measurements on such contacts. Against 47 published barriers of cleanly laid contacts on III–V crystals, nearly all pure metals and two on an antimony-covered face, it was 0.30 eV off (root mean square), and 0.19 eV too low on average. The difference between two contacts on one crystal was 0.22 eV off, which is worse than the 0.17 eV of predicting none, though the difference between two semiconductors under one metal did beat that. These compounds, the ordered alloys and interface energies are unchecked. So these values are this method's, and aren't known to be a real contact's.", "properties": {}}, "notes": ["with one cell, the barrier is that of the arrangement found, and another search could give a different one", "every interface is clean and at 0 K; the search lets the outer 3 to 4 Å of each crystal mix, which for a reactive metal can take up most or all of the contact, as that may be only 11 Å thick", "the search is short and can miss the lowest arrangement, and the barriers have no image lowering or band bending", "the k-mesh is shifted to leave out the zone's centre, so states at a band's very edge aren't sampled; a negative barrier means that the Fermi level lies in the band, and its size is rough", "VASP supplied the band edges' small steps from the k-mesh to the true extrema, and the spin–orbit shift", "the comparison with measurements above has no II–VI crystal; in a separate one, electron barriers on ZnS, ZnTe and CdTe were nearly 0.4 eV too low"], "caution": "Some of these results are doubtful; see the notes after them.", "electron_barrier_eV": 1.14, "hole_barrier_eV": 1.15, "hse06_band_gap_eV": 2.29, "interface_energy_J_per_m2": 0.74, "interface_energy_with_no_reservoir_J_per_m2": 1.17, "values_are": "means over the cells", "cells_without_a_result": 0, "barrier_standard_error_eV": 0.14, "barrier_standard_error_is": "from the 0.14 eV by which such a contact's cells usually scatter", "chemical_potentials_against_the_elements_eV": {"Zn": -0.85, "Se": -0.85, "Pd": -0.36, "Sn": -1.08}, "cells": [{"contact_face": "(100)", "contact_strains_percent": [0.1, 0.1], "area_angstrom2": 64.2, "formula": "Pd36Se36Sn12Zn32", "electron_barrier_eV": 1.14, "hole_barrier_eV": 1.15, "interface_energy_J_per_m2": 0.74, "k_mesh": [4, 4, 1], "largest_force_eV_per_angstrom": 0.035, "relaxation_settled": true, "thickest_mixed_layer_angstrom": 0.0, "contact_atoms": 48, "contact_atoms_over_3.6_angstrom_from_the_semiconductors": 32, "structure_from_the_learned_potential": {"lattice_angstrom": [[8.015, 0.0, 0.0], [0.0, 8.015, 0.0], [-0.018, -4.016, 37.185]], "species": ["Sn", "Sn", "Sn", "Sn", "Pd", "Pd", "Pd", "Pd", "Pd", "Pd", "Pd", "Pd", "Se", "Se", "Se", "Se", "Zn", "Zn", "Zn", "Zn", "Se", "Se", "Se", "Se", "Zn", "Zn", "Zn", "Zn", "Se", "Se", "Se", "Se", "Zn", "Zn", "Zn", "Zn", "Se", "Se", "Se", "Se", "Zn", "Zn", "Zn", "Zn", "Se", "Se", "Se", "Se", "Zn", "Zn", "Zn", "Zn", "Se", "Se", "Se", "Se", "Zn", "Zn", "Zn", "Zn", "Se", "Se", "Se", "Se", "Zn", "Zn", "Zn", "Zn", "Se", "Se", "Se", "Se", "Zn", "Zn", "Zn", "Zn", "Se", "Se", "Se", "Se", "Pd", "Pd", "Pd", "Pd", "Pd", "Pd", "Pd", "Pd", "Sn", "Sn", "Sn", "Sn", "Pd", "Pd", "Pd", "Pd", "Pd", "Pd", "Pd", "Pd", "Pd", "Sn", "Pd", "Sn", "Pd", "Sn", "Pd", "Sn", "Pd", "Pd", "Pd", "Pd", "Pd", "Pd", "Pd", "Pd"], "cartesian_positions_angstrom": [[6.021, 8.014, -14.576], [6.021, 4.01, -14.576], [2.014, 4.007, -14.576], [2.014, 8.017, -14.575], [4.02, 6.01, -14.605], [4.024, 2.003, -14.605], [0.015, 2.003, -14.605], [0.019, 6.01, -14.605], [4.014, 4.005, -12.763], [0.006, 4.005, -12.763], [4.014, 8.013, -12.763], [0.006, 8.013, -12.763], [4.011, 2.002, -11.333], [4.011, 6.009, -11.333], [0.003, 6.009, -11.333], [0.003, 2.002, -11.333], [6.014, 6.011, -9.926], [2.007, 6.011, -9.926], [2.007, 2.004, -9.926], [6.014, 2.005, -9.926], [2.006, 4.008, -8.505], [6.013, 4.008, -8.505], [2.006, 8.014, -8.506], [6.013, 8.014, -8.506], [4.009, 4.008, -7.085], [0.002, 4.008, -7.085], [0.002, 0.0, -7.087], [4.009, 0.001, -7.087], [4.007, 6.012, -5.666], [4.007, 2.003, -5.666], [0.0, 6.012, -5.666], [0.0, 2.003, -5.666], [6.011, 2.004, -4.25], [6.011, 6.011, -4.25], [2.004, 2.004, -4.25], [2.004, 6.011, -4.25], [6.011, 4.007, -2.834], [6.011, 8.014, -2.834], [2.004, 4.007, -2.834], [2.004, 8.014, -2.834], [0.0, 8.014, -1.417], [0.0, 4.007, -1.417], [4.007, 8.014, -1.417], [4.007, 4.007, -1.417], [0.0, 2.004, 0.0], [0.0, 6.011, 0.0], [4.007, 2.004, 0.0], [4.007, 6.011, 0.0], [2.004, 6.011, 1.417], [2.004, 2.004, 1.417], [6.011, 6.011, 1.417], [6.011, 2.004, 1.417], [2.004, 8.014, 2.834], [2.004, 4.007, 2.834], [6.011, 8.014, 2.834], [6.011, 4.007, 2.834], [4.007, 4.007, 4.25], [4.007, 8.014, 4.25], [0.0, 4.007, 4.25], [0.0, 0.0, 4.25], [4.006, 6.011, 5.666], [4.006, 2.003, 5.666], [-0.002, 6.011, 5.666], [-0.002, 2.003, 5.666], [6.009, 2.003, 7.087], [2.002, 2.003, 7.086], [2.002, 6.01, 7.086], [6.009, 6.01, 7.087], [6.008, 4.006, 8.506], [2.0, -0.001, 8.505], [6.008, -0.001, 8.506], [2.001, 4.006, 8.505], [4.004, 0.001, 9.927], [4.004, 4.008, 9.927], [-0.003, 0.001, 9.927], [-0.003, 4.008, 9.928], [4.004, 6.011, 11.333], [4.004, 2.003, 11.333], [-0.003, 2.003, 11.333], [-0.003, 6.011, 11.334], [6.006, 6.004, 12.766], [6.006, 1.996, 12.766], [1.998, 6.004, 12.766], [1.998, 1.996, 12.766], [4.0, 6.004, 14.609], [-0.007, 1.998, 14.609], [4.0, 1.998, 14.609], [-0.007, 6.004, 14.609], [1.997, 4.002, 14.575], [6.004, 4.002, 14.575], [1.996, 8.009, 14.575], [6.004, 8.009, 14.575], [1.998, 6.005, 16.582], [4.0, 4.001, 16.597], [1.998, 1.998, 16.582], [4.0, 8.008, 16.596], [6.005, 6.005, 16.582], [-0.007, 4.001, 16.597], [6.005, 1.998, 16.582], [-0.007, 8.008, 16.595], [4.0, 6.005, 18.594], [1.997, 4.0, 18.593], [4.002, 1.997, 18.594], [1.997, 8.008, 18.593], [-0.006, 6.005, 18.594], [6.004, 4.001, 18.593], [-0.008, 1.997, 18.594], [6.004, 8.007, 18.593], [1.999, 6.004, 20.592], [4.001, 3.999, 20.605], [1.999, 1.996, 20.589], [4.001, 8.006, 20.606], [6.006, 6.004, 20.591], [-0.006, 3.999, 20.605], [6.006, 1.996, 20.593], [-0.006, 8.006, 20.606]]}, "structure_relaxed_in_r2scan": {"lattice_angstrom": [[8.015, 0.0, 0.0], [0.0, 8.015, 0.0], [-0.014, -4.013, 37.153]], "species": ["Sn", "Sn", "Sn", "Sn", "Pd", "Pd", "Pd", "Pd", "Pd", "Pd", "Pd", "Pd", "Se", "Se", "Se", "Se", "Zn", "Zn", "Zn", "Zn", "Se", "Se", "Se", "Se", "Zn", "Zn", "Zn", "Zn", "Se", "Se", "Se", "Se", "Zn", "Zn", "Zn", "Zn", "Se", "Se", "Se", "Se", "Zn", "Zn", "Zn", "Zn", "Se", "Se", "Se", "Se", "Zn", "Zn", "Zn", "Zn", "Se", "Se", "Se", "Se", "Zn", "Zn", "Zn", "Zn", "Se", "Se", "Se", "Se", "Zn", "Zn", "Zn", "Zn", "Se", "Se", "Se", "Se", "Zn", "Zn", "Zn", "Zn", "Se", "Se", "Se", "Se", "Pd", "Pd", "Pd", "Pd", "Pd", "Pd", "Pd", "Pd", "Sn", "Sn", "Sn", "Sn", "Pd", "Pd", "Pd", "Pd", "Pd", "Pd", "Pd", "Pd", "Pd", "Sn", "Pd", "Sn", "Pd", "Sn", "Pd", "Sn", "Pd", "Pd", "Pd", "Pd", "Pd", "Pd", "Pd", "Pd"], "cartesian_positions_angstrom": [[6.019, 8.014, -14.59], [6.019, 4.006, -14.59], [2.012, 4.006, -14.59], [2.012, 8.014, -14.59], [4.015, 6.01, -14.578], [4.016, 2.003, -14.578], [0.008, 2.003, -14.578], [0.01, 6.01, -14.578], [4.014, 4.007, -12.754], [0.007, 4.007, -12.754], [4.014, 8.014, -12.754], [0.007, 8.014, -12.754], [4.011, 2.003, -11.325], [4.011, 6.01, -11.325], [0.004, 6.01, -11.325], [0.004, 2.003, -11.325], [6.015, 6.011, -9.928], [2.007, 6.01, -9.928], [2.007, 2.004, -9.928], [6.015, 2.004, -9.928], [2.006, 4.007, -8.506], [6.013, 4.007, -8.506], [2.006, 8.014, -8.507], [6.013, 8.014, -8.507], [4.01, 4.007, -7.088], [0.002, 4.007, -7.088], [0.002, 0.0, -7.089], [4.009, 0.0, -7.089], [4.008, 6.011, -5.67], [4.008, 2.003, -5.67], [0.0, 6.011, -5.67], [0.0, 2.003, -5.67], [6.011, 2.004, -4.25], [6.011, 6.011, -4.25], [2.004, 2.004, -4.25], [2.004, 6.011, -4.25], [6.011, 4.007, -2.834], [6.011, 8.014, -2.834], [2.004, 4.007, -2.834], [2.004, 8.014, -2.834], [0.0, 8.014, -1.417], [0.0, 4.007, -1.417], [4.007, 8.014, -1.417], [4.007, 4.007, -1.417], [0.0, 2.004, 0.0], [0.0, 6.011, 0.0], [4.007, 2.004, 0.0], [4.007, 6.011, 0.0], [2.004, 6.011, 1.417], [2.004, 2.004, 1.417], [6.011, 6.011, 1.417], [6.011, 2.004, 1.417], [2.004, 8.014, 2.834], [2.004, 4.007, 2.834], [6.011, 8.014, 2.834], [6.011, 4.007, 2.834], [4.007, 4.007, 4.25], [4.007, 8.014, 4.25], [0.0, 4.007, 4.25], [0.0, 0.0, 4.25], [4.006, 6.011, 5.671], [4.006, 2.003, 5.671], [-0.002, 6.011, 5.671], [-0.002, 2.003, 5.671], [6.009, 2.003, 7.091], [2.002, 2.003, 7.091], [2.002, 6.01, 7.091], [6.009, 6.01, 7.091], [6.008, 4.006, 8.51], [2.001, -0.001, 8.509], [6.008, -0.001, 8.51], [2.001, 4.006, 8.51], [4.004, -0.001, 9.933], [4.004, 4.007, 9.933], [-0.003, -0.001, 9.933], [-0.003, 4.007, 9.933], [4.003, 6.01, 11.331], [4.003, 2.002, 11.331], [-0.004, 2.002, 11.331], [-0.004, 6.01, 11.331], [6.006, 6.005, 12.762], [6.006, 1.998, 12.762], [1.999, 6.005, 12.762], [1.999, 1.998, 12.762], [4.002, 6.004, 14.589], [-0.005, 1.997, 14.589], [4.002, 1.997, 14.589], [-0.005, 6.004, 14.589], [1.998, 4.001, 14.6], [6.006, 4.001, 14.6], [1.998, 8.008, 14.6], [6.006, 8.008, 14.6], [1.999, 6.004, 16.562], [4.002, 4.001, 16.599], [1.999, 1.997, 16.562], [4.002, 8.008, 16.599], [6.006, 6.004, 16.562], [-0.005, 4.001, 16.599], [6.006, 1.997, 16.562], [-0.005, 8.008, 16.599], [4.002, 6.004, 18.584], [1.998, 4.0, 18.583], [4.003, 1.997, 18.584], [1.998, 8.008, 18.583], [-0.005, 6.004, 18.584], [6.005, 4.0, 18.583], [-0.006, 1.997, 18.584], [6.005, 8.008, 18.583], [1.998, 6.004, 20.568], [4.002, 4.0, 20.604], [1.998, 1.996, 20.566], [4.002, 8.007, 20.604], [6.006, 6.004, 20.567], [-0.005, 4.0, 20.604], [6.006, 1.996, 20.568], [-0.005, 8.007, 20.604]]}}], "notes_on_the_results": {"notes": ["in cell 1 the two interfaces together are rich in the semiconductor's anions, as the search could choose among a face's endings and add atoms; a real contact with fewer to draw on could have another barrier", "the search could add or remove atoms at the chemical potentials given, as if from a reservoir, and the interface energy includes what that gained; had the two crystals been their only source, with pure elements left over, the same cells would give 1.17 J/m², or less if those elements reacted in turn", "the calculated gap is 0.2 to 0.4 eV narrower than the measured one"]}, "run_times": ["structure search with the learned potential PET-MAD, 3 runs (113 to 146 atoms): 299 to 669 s each on 16 vCPUs (AMD EPYC, Intel Xeon).", "r²SCAN relaxation in our DFT code (116 atoms): 115 s on 16 vCPUs (AMD EPYC).", "r²SCAN single point in our DFT code (116 atoms): 1,226 s on 16 vCPUs (Intel Xeon)."]}